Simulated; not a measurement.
{"formula": "TlGdS2", "space_group": "R-3m", "property": "Bader charges", "method": {"name": "r²SCAN+rVV10, with Bader's analysis of the density", "program": "our DFT code", "known_error": "In our tests on over 100 crystals, our DFT code's and VASP's mean charges of an element differed by 0.01 e in the median, and by about 0.3 e at most, in perchlorates, where our DFT code's match a calculation with all the electrons."}, "notes": ["A Bader charge is not an oxidation state: in a salt it's usually smaller, and in an alloy it also counts how the atoms share the space.", "Our own script averages the atoms' charges, and gives any maximum of the density on a bond between two like atoms of a non-metal or metalloid to those atoms.", "The values leave out spin–orbit coupling.", "The remaining notes are on the crystal's structure and ground state.", "The gap in r²SCAN+rVV10 is typically 20 to 30% too narrow, by our tests.", "With spin–orbit coupling a gap in r²SCAN+rVV10 is usually too narrow, so it needn't be nearer the real one than the gap without.", "r²SCAN+rVV10 can choose the wrong magnetic order, or give one to a crystal that really has none."], "caution": "The crystal's structure or ground state is in some doubt; see the notes after the results.", "structure": {"cell": {"a": 4.039, "c": 22.327}, "sites": [["Tl", "3a", 0, 0, 0], ["Gd", "3b", 0, 0, 0.5], ["S", "6c", 0, 0, 0.2339]], "relaxed_in": "r²SCAN+rVV10", "starting_structure": "a calculated one from the Materials Project"}, "values": {"mean_charges_e": {"Tl": 0.61, "Gd": 1.92, "S": -1.26}, "mean_basin_volumes_Å3": {"Tl": 29.7, "Gd": 16.7, "S": 29.4}}, "ground_state": {"method": "r²SCAN+rVV10", "program": "our DFT code", "energy_above_hull_meV_per_atom": 0, "magnetic_order": "antiferromagnetic"}, "notes_on_the_results": {"notes": ["The remaining notes are on the crystal's structure and ground state.", "In rougher runs, whose k-points may differ, another magnetic order has nearly the lowest one's energy, and a gap in r²SCAN+rVV10 that is about 0.4 eV wider."]}, "run_times": {"this_property": ["Our DFT code, r²SCAN+rVV10 single point with Bader charges (8 atoms, 200 k-points, spin-polarised): 19 s on 16 vCPUs (AMD EPYC)."]}}